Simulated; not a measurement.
{"formula": "MgV2O6", "space_group": "C2/m", "property": "point defect", "of": {"defect": "Cr on Mg's site"}, "method": {"name": "HSE06 supercell at one k-point, with the atoms held where r²SCAN left them after a search in PBEsol, and corrected for its size", "program": "VASP 6.6.1, with our DFT code for the band gap and the permittivities, and pydefect 0.10.1 for the correction", "known_error": "Twelve levels of V to Ni in five semiconductors, none an oxide or halide, lay 0.2 eV too near the valence band on average and up to 0.75."}, "notes": ["Charges from +4 to −2 were calculated, in a supercell of 72 atoms whose images lie 9.7 Å apart. There, at one mean-value k-point, away from Γ, VASP relaxed 38 defect structures with PBEsol, and then, with r²SCAN, the best at each charge that the defect held. A relaxation stops, often at its first step in the second functional, once it is predicted to gain under 4 meV more in the first or 8 meV in the second, and that gain is counted. One that runs out of steps may have up to 50 meV left. The size correction (after Kumagai and Oba) uses a static permittivity of 8.1 to 19.4 by axis.", "VASP then ran HSE06 on six of the defect's structures and on the perfect cell, with the atoms held. Those are the states that were stable in r²SCAN or might become so, and the hybrid hasn't tested any other charge. The valence-band top is the perfect cell's highest level, moved by r²SCAN's step from its k-point to the true top, and the gap of 4.2 eV is HSE06's by our DFT code.", "Only the nearest neighbours are listed, so longer bonds may be left out.", "The remaining notes are on the crystal's structure and ground state.", "A real form can lie above another if it is made at high pressure or temperature. DFT can also misrank two forms, as r²SCAN puts rutile above anatase, and hcp Co above bcc.", "In our tests on thirteen oxides of pentavalent V, the gap in r²SCAN was from 13% narrower than the measured one to 30% wider, and more often wider."], "caution": "Some of these results are doubtful; see the notes after them.", "structure": {"cell": {"a": 9.327, "b": 3.439, "c": 6.784, "beta": 111.58}, "sites": [["Mg", "2a", 0, 0, 0], ["V", "4i", 0.1952, 0, 0.6596], ["O", "4i", 0.0416, 0, 0.7267], ["O", "4i", 0.3085, 0, 0.4364], ["O", "4i", 0.3488, 0, 0.8853]], "relaxed_in": "r²SCAN", "starting_structure": "a measured one from the Crystallography Open Database"}, "values": {"host_band_gap_eV": 4.16, "stable_charges": [4, 1, 0, -1], "further_charges_may_be_stable": true, "transition_levels": [{"charges": "+4/+1", "above_valence_band_eV": 0.75, "below_conduction_band_eV": 3.41}, {"charges": "+1/0", "above_valence_band_eV": 3.22, "below_conduction_band_eV": 0.94}, {"charges": "0/-1", "above_valence_band_eV": 3.61, "below_conduction_band_eV": 0.54}]}, "ground_state": {"method": "r²SCAN", "program": "our DFT code", "energy_above_hull_meV_per_atom": 13, "magnetic_order": "none"}, "notes_on_the_results": {"notes": ["As the Fermi level rises through the gap, the defect's charge goes from +4 to +1, then 0, then −1. (+4/+1) lies 0.75 eV above the valence-band top and 3.41 eV below the conduction-band bottom. It takes more than one electron at once, but there the charge +3 lies 0.03 eV higher and +2 lies 0.08 eV higher, so near that a negative U isn't shown. (+1/0) lies 3.22 eV above the valence-band top and 0.94 eV below the conduction-band bottom. (0/−1) lies 3.61 eV above the valence-band top and 0.54 eV below the conduction-band bottom.", "Counting from the valence-band top, the study from r²SCAN's energies, in the same gap, has (+4/+1) at 1.14 eV; (+1/0) at 3.02 eV.", "At a charge of +4, it has 5 O at 1.60 to 2.31 Å, where Mg had 6 O at 2.03 to 2.18 Å, and lies 0.5 Å off the site, and 2 V atoms have moved 0.6 to 0.7 Å away from the defect's site. At a charge of +1, with three unpaired electrons and 88% of the atoms' spin on one Cr, it has 6 O at 1.94 to 2.03 Å, where Mg had 6 O at 2.03 to 2.18 Å. At a charge of 0, with four unpaired electrons and 64% of the atoms' spin on one Cr, it has 6 O at 1.94 to 2.07 Å, where Mg had 6 O at 2.03 to 2.18 Å. At a charge of −1, with five unpaired electrons and 50% of the atoms' spin on one Cr, it has 6 O at 1.94 to 2.07 Å, where Mg had 6 O at 2.03 to 2.18 Å.", "At a charge of −1, HSE06 leaves a force of 2.2 eV/Å, net of any in the perfect cell, on an atom, so that state might gain up to some tenths of an eV by relaxing.", "At a charge of +2 at least one starting structure didn't settle, or rearranged the whole cell, and is left out. Where Cr has a partly filled d or f shell, its levels are less sure, since its structures and spins are r²SCAN's, and a hybrid too can misplace such a shell.", "The study in r²SCAN doesn't count a charge of −1, since a carrier is too loosely held there. By that study one electron traps itself in the perfect crystal, and gains 0.42 eV. So the last electron may belong or pass to the host, and that charge may not be stable. In such a compound of V, HSE06's gap may be too wide as well as too narrow, and the levels' depths err with it.", "The remaining notes are on the crystal's structure and ground state.", "The crystal lies 13 meV per atom above another structure of this formula, one built by analogy with a form of NiV₂O₆, in space group C2/c."]}, "run_times": {"this_property": ["Our DFT code, r²SCAN single point (9 atoms, 108 k-points): 7 s on 4 vCPUs (AMD EPYC).", "Our DFT code, HSE06 single point with band energies (9 atoms, 108 k-points, bands at 6 k-points): 45 s on 16 vCPUs (AMD EPYC).", "Our DFT code, r²SCAN single point with band energies (9 atoms, 240 k-points, bands at 4 k-points): 8 s on 4 vCPUs (AMD EPYC).", "Our DFT code, r²SCAN DFPT Γ-point phonons, permittivity and Born charges with their ground state (9 atoms, 108 k-points, 108-point k-mesh for the density and further k-points of its own for the field's response): 13 s on 16 vCPUs (AMD EPYC).", "pydefect, finite-size charge corrections, 40 runs: 2 to 4 s each on 4 vCPUs, summing to 97 s.", "Its runs, timed or not, include those on the perfect crystal, and the semilocal search for the defect's structures."]}}